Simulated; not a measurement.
{"step": "Al(Me-amd)Cl* → Al(Me-amd)* + Cl*", "abbreviations": {"Me-amd": "N,N'-dimethylacetamidinate, C4H9N2"}, "face": "θ-CuAl₂(101)", "about": "Part of a network of reactions for the thermal atomic layer deposition of CuAl2 on itself. The slab was cut from the crystal at rev-vdW-DF2's lattice (a = 6.044, c = 4.870 Å), and is 6.3 Å thick, with its lowest 42% of atoms held and Al and Cu outermost. In rev-vdW-DF2 its surface energy is 20% above that of the lowest face that was tried, (001), at chemical potentials midway between those of the film's equilibria with its two neighbouring solids. In rev-vdW-DF2's tests of this slab with Cl, CO and an adatom, a finer k-mesh than the energies' moved an energy of adsorption by up to 0.03 eV (2.5%), a wider cell (where the site was the same) by 0.01 eV (1.1%), and more held layers by 0.11 eV (10.4%), where the percentages are of those energies' mean size. By rev-vdW-DF2's static energies this ending would take up more Al even at the film's Al-poor limit, so a lone fragment here binds to a face that would probably be partly covered. The film is taken to be this form of the crystal, though it may grow in another, or be amorphous.", "method": "Plane-wave PAW DFT in our DFT code. rev-vdW-DF2 made the structures and vibrations, from starts that learned potentials proposed, and r²SCAN+rVV10, optB88-vdW and RPBE are single points on those structures. optB88-vdW is close kin to rev-vdW-DF2, so their agreement shows little, and RPBE has no dispersion, so it binds large fragments too weakly. A star marks what is adsorbed. Each fragment is alone in its cell on a clean face, where a film that grows is crowded and rough. Energies are electronic, with no zero-point energy unless they say so. The slab is Al48Cu24, with its lowest 30 atoms held, in a cell of 1.41 nm² by 25 Å, with a dipole correction. Its k-mesh is 2×2 shifted for structures and 3×3 shifted for energies, which are extrapolated from a Gaussian smearing of 0.2 eV. Each energy had a search for lower electronic states. rev-vdW-DF2's also tested for a magnet, and the other methods have spin only where it found one. Wavenumbers are with the slab held still, so by the reduced mass the stretch of a bond to one of its atoms is too low, by up to about half where that atom is much the lighter. Reactants and products are each at their lowest found, and apart, from runs that aren't among those timed here. Atoms count as bonded within 1.22 times the sum of their covalent radii plus 0.1 Å, and hollows of different stacking aren't told apart.", "search": "The learned potential PET-MAD began 18 scans and 40 guesses with the bonds half made, and refined the lowest, which it also tried at 24 other places. Another learned potential climbed from 32 copies of the lowest tops. DFT tried 3 of the lowest paths, and a lower one may exist. Moves between sites and conformers are taken to be faster than the step. One calculator jumped between all these structures, which is the likely cause of any warning on its trajectory's energy.", "known_errors": ["Against 15 barriers of small molecules on Ru, Rh, Ir and NiAl, derived from measurements (three are those of functionals that match molecular beams, one of them RPBE), the mean absolute error was 0.41 eV (46% of the mean size) in rev-vdW-DF2, 0.50 (55%) in r²SCAN+rVV10, 0.35 (39%) in optB88-vdW and 0.16 (18%) in RPBE. On average rev-vdW-DF2 put the 7 from the gas 0.56 eV (77%) too low, the 5 splittings on the surface 0.29 eV (31%) too low and the 3 recombinations 0.28 eV (22%) too high. In rev-vdW-DF2, 29 differences between them of over 0.2 eV (0.87 on average) were 58% off, and 86% had the right sign. So rev-vdW-DF2 missed our pass mark (0.2 eV and 25%, with differences under 50% off and 85% right in sign). RPBE met it. Trends between faces are barely tested. No measured case had a halogen, a precursor or a large ligand, or was on Mo or a silicide.", "In all 26 whole reactions that were checked against tabulated enthalpies (of metal halides, carbonyls and RuO₄), all four methods put the way from the gaseous precursor to the film too far uphill, by a mean 1.6 to 1.9 eV a molecule (47% to 57% of the mean size). Their spread doesn't show this error, and how it's shared among the steps is unknown.", "A random 162 steps were searched again on PET-MAD alone, about three times as hard and from another seed. In rev-vdW-DF2 its top was over 0.1 eV lower (about 14% of a typical barrier) in 24, and that much higher in 11. Only 10 of the lower ones were converged saddles that lead to the products, and those were at most 0.5 eV lower.", "As a test of the program alone, VASP made r²SCAN+rVV10 single points on the same structures for 1099 steps of smaller fragments without spin. Its barriers differed from our DFT code's by a mean 0.004 eV (0.6% of their mean size), and by at most 0.03."], "outcome": "The top is a saddle that was converged on DFT's forces, with a negative curvature along its mode. DFT relaxations from its two sides gave the structures before and after it. Those could stop at 0.05 eV/Å, so either may be a shelf and no true minimum.", "top_above_the_reactants_eV": {"rev-vdW-DF2": 0.37, "r²SCAN+rVV10": 0.38, "optB88-vdW": 0.38, "RPBE": 0.01, "range": "0.37 eV, 130% of their mean size (0.01 eV without RPBE)"}, "reaction_energy_eV": {"rev-vdW-DF2": 0.11, "r²SCAN+rVV10": -0.02, "optB88-vdW": 0.21, "RPBE": 0.09, "range": "0.23 eV, 214% of their mean size (0.23 eV without RPBE)", "signs": "too near zero to tell"}, "rates": {"about": "By transition-state theory, at kT/h over the highest in free energy of the top and the two sides, with no tunnelling, diffusion or count of equivalent paths. Where two fragments meet, a constant is per site, and is to be multiplied by both coverages. The adsorbate's atoms vibrate harmonically on a rigid slab, with imaginary modes and those under 50 cm⁻¹ raised to that, which understates the entropy of what is loosely bound.", "°C": [200, 300, 400], "forward": {"rev-vdW-DF2_zero_point_change_to_the_top_eV": -0.02, "rev-vdW-DF2_prefactor_over_the_top_at_300_°C_per_s": "3.8e+13", "log10_rate_constant_per_s": {"rev-vdW-DF2": [9.8, 10.5, 11.0], "r²SCAN+rVV10": [9.6, 10.4, 10.9], "optB88-vdW": [9.7, 10.4, 10.8], "RPBE": [11.3, 11.5, 11.7], "range": [1.7, 1.1, 0.9], "range_without_RPBE": [0.2, 0.1, 0.2]}}, "backward": {"rev-vdW-DF2_zero_point_change_to_the_top_eV": -0.03, "rev-vdW-DF2_prefactor_over_the_top_at_300_°C_per_s": "1.7e+14", "log10_rate_constant_per_s": {"rev-vdW-DF2": [11.8, 12.3, 12.6], "r²SCAN+rVV10": [10.2, 11.0, 11.5], "optB88-vdW": [12.7, 13.0, 13.1], "RPBE": [13.0, 13.1, 13.1], "range": [2.8, 2.1, 1.6], "range_without_RPBE": [2.5, 2.0, 1.6]}}}, "in_rev-vdW-DF2": {"apart": {"Al(Me-amd)Cl*": "Al to 1 Al and 1 Cu; N to 1 Al", "Al(Me-amd)*": "Al to 5 Al and 1 Cu; N to 1 Al", "Cl*": "Cl to 1 Al and 1 Cu"}, "along_the_path": {"before": {"eV_against_the_top_on_the_structures_mesh": -0.19, "parting_Al1–Cl17_Å": 2.31, "bonded": "Al to 1 Al and 1 Cu; Cl to 1 Al"}, "top": {"eV_against_the_top_on_the_structures_mesh": 0.0, "parting_Al1–Cl17_Å": 3.09, "bonded": "Al to 1 Al and 1 Cu; Cl to 1 Al"}, "after": {"eV_against_the_top_on_the_structures_mesh": -0.07, "parting_Al1–Cl17_Å": 3.93, "bonded": "Al to 1 Al and 1 Cu; Cl to 1 Al"}}, "at_the_top": {"bonds_to_the_slab_Å": {"Al1–Cu(s)": [2.28], "Al1–Al(s)": [2.89], "Cl17–Al(s)": [2.22]}, "own_bonds_Å": {"Al1–N6": 1.91, "C2–N6": 1.44, "Al1–C7": 2.33, "N6–C7": 1.34, "C7–C8": 1.49, "Al1–N12": 1.91, "C7–N12": 1.34, "N12–C13": 1.45}, "bader_charge_e": 0.16, "bader_charges_e": {"Al1": 1.82, "C2": 0.38, "N6": -1.38, "C7": 0.98, "C8": 0.02, "N12": -1.38, "C13": 0.36, "Cl17": -0.83}, "work_function_eV": {"clean": 4.6, "with_it": 3.4}, "d_band_centre_of_the_bonded_atoms_when_clean_eV": -3.3, "largest_move_of_a_slab_atom_Å": 0.13, "wavenumbers_cm-1": "59i 14 27 35 50 63 72 80 93 103 126 139 186 207 251 265 275 332 512 555 588 591 800 933 1010 1066 1088 1106 1128 1141 1263 1348 1385 1403 1422 1424 1440 1444 1445 1449 1493 1510 2902 2906 2951 2954 2958 3004 3008 3013 3062", "structure_Å": "Al1 0.00 0.00 1.78; C2 -1.51 -1.69 4.03; H3 -0.89 -2.51 4.44; H4 -2.16 -2.12 3.26; H5 -2.16 -1.30 4.83; N6 -0.71 -0.65 3.43; C7 0.15 0.14 4.10; C8 0.30 0.13 5.59; H9 1.01 0.89 5.93; H10 0.64 -0.86 5.92; H11 -0.68 0.31 6.07; N12 0.86 0.89 3.25; C13 1.85 1.87 3.61; H14 2.73 1.41 4.09; H15 2.20 2.38 2.70; H16 1.45 2.64 4.29; Cl17 1.96 -2.36 2.10; Cu(s) -0.18 -0.48 -0.43; Al(s) -1.58 1.60 -0.03; Al(s) 1.47 -2.21 -0.06"}}, "notes": ["In RPBE the top lies below the reactants or the products, so the barrier is only the rise to the higher of those."], "run_times": ["a search for a fragment's poses with the learned potential PET-MAD (89 atoms): 574 s on 16 vCPUs (AMD EPYC).", "a search for a step's saddles with the learned potential PET-MAD (89 atoms): 2,203 s on 16 vCPUs (Intel Xeon).", "rev-vdW-DF2 search for a saddle and its ends in our DFT code, with the learned potential PET-MAD choosing the steps (89 atoms): 1,014 s on 16 vCPUs (AMD EPYC).", "rev-vdW-DF2 relaxation of a slab in our DFT code (72 atoms): 53 s on 16 vCPUs (Intel Xeon).", "rev-vdW-DF2 single point on a slab in our DFT code, with a search for lower electronic states, 3 runs (72 to 89 atoms): 18 to 295 s each on 16 vCPUs (AMD EPYC, Intel Xeon).", "r²SCAN+rVV10 single point on a slab in our DFT code, with a search for lower electronic states, 2 runs (72 to 89 atoms): 150 to 322 s each on 16 vCPUs (AMD EPYC, Intel Xeon).", "optB88-vdW single point on a slab in our DFT code, with a search for lower electronic states, 2 runs (72 to 89 atoms): 32 to 56 s each on 16 vCPUs (AMD EPYC, Intel Xeon).", "RPBE single point on a slab in our DFT code, with a search for lower electronic states, 2 runs (72 to 89 atoms): 27 to 42 s each on 16 vCPUs (AMD EPYC).", "searches for saddles and their ends with a learned potential, and not DFT (89 atoms): 29 s on one shared H100.", "rev-vdW-DF2 force constants of an adsorbate by finite differences in our DFT code, 3 runs (89 atoms): 338 to 1,034 s each on 16 vCPUs (AMD EPYC, Intel Xeon)."]}